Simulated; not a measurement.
{"formula": "LiBrF4", "space_group": "C2/c", "property": "relaxed structure and formation energy", "method": {"name": "r²SCAN", "program": "dft", "known_error": "On oxides and halides in our tests, it missed measured formation enthalpies by 0.07 eV per atom and volumes by 1% on average. Its competing phases and elements may have used any of our builds. Put on one zero, their energies agreed within 0.13 meV per atom in nine of ten, but about one magnetic run in fifty ended in another state."}, "notes": ["A learned potential took the relaxation's first steps, and DFT finished it. No distortion of lower symmetry was looked for, except any that an order of spins or orbitals brings, so the crystal may be unstable against one.", "The hull is built from a list of measured and predicted phases of these elements, in the same method. Most of those were relaxed by a learned potential and then loosely by DFT, which in a few left the potential's cell as it was.", "A label such as F1 counts that element's sites, in the structure's order.", "The formation energy is relative to bcc Li, solid Br₂ and F₂ molecules.", "The gap of a halide in r²SCAN is typically 25 to 35% too narrow, by our tests."], "caution": "Some of these results are doubtful; see the notes after them.", "values": {"formation_energy_eV_per_atom": -1.691, "energy_above_hull_meV_per_atom": 0, "cohesive_energy_eV_per_atom": 2.76, "band_gap_eV": 3.56, "gap_is_direct": true, "least_direct_gap_eV": 3.56, "density_g_per_cm3": 3.22, "volume_Å3_per_atom": 13.99, "magnetic_order": "none", "dimensions_of_bonding": 3, "is_polar": false, "nearest_neighbours_Å": {"Br–F": 1.91, "Li–F": 1.95}, "neighbours": {"Li": "6 F (2 at 1.95, 2 at 1.98 and 2 at 2.11 Å) [LiF₆ octahedron, angles 81 to 100°]", "Br": "4 F (2 at 1.91 and 2 at 1.93 Å) [BrF₄ square]", "F1": "1 Br at 1.93 Å and 2 Li at 1.98 and 2.11 Å", "F2": "1 Br at 1.91 Å and 1 Li at 1.95 Å"}, "shortest_distances_of_other_pairs_Å": {"Li–Li": 3.07}, "lowest_mixture_of_other_formulas": [{"formula": "BrF3", "space_group": "Cmc2_1", "share_of_atoms": 0.667, "formation_energy_eV_per_atom": -0.918, "structure_is_from": "the Materials Project"}, {"formula": "LiF", "space_group": "Fm-3m", "share_of_atoms": 0.333, "formation_energy_eV_per_atom": -3.171, "structure_is_from": "the Materials Project"}], "energy_above_that_mixture_meV_per_atom": -22}, "structure": {"cell": {"a": 10.55, "b": 7.359, "c": 4.811, "beta": 115.98}, "sites": [["Li", "4e", 0, 0.13, 0.25], ["Br", "4c", 0.25, 0.25, 0], ["F", "8f", 0.1182, 0.0876, 0.697], ["F", "8f", 0.12, 0.3011, 0.1668]], "relaxed_in": "r²SCAN", "before_relaxation": {"source": "a guess, made by putting other elements into another crystal's structure, and relaxing or resizing it with learned potentials", "space_group": "C2/c", "cell": {"a": 10.6, "b": 6.981, "c": 4.812, "beta": 114.47}, "sites": [["Li", "4e", 0, 0.1407, 0.25], ["Br", "4c", 0.25, 0.25, 0], ["F", "8f", 0.1155, 0.092, 0.6901], ["F", "8f", 0.1205, 0.3188, 0.1642]]}}, "notes_on_the_results": {"notes": ["Through its 6 F, Li shares edges with 2 Li, and corners with 6 Br. Through its 4 F, Br shares corners with 6 Li.", "Learned potentials relaxed some other structures of this formula and put them higher, and DFT didn't calculate them, so one may still be lower.", "No moments survive from a start with parallel spins.", "The band gap is direct, at the zone-boundary point k = (1, 0, 0). Here k is in the reciprocal axes of the conventional cell."]}, "run_times": {"relaxation_and_ground_state": ["The learned potential PET-MAD, first guess at the structure, which DFT may not use (12 atoms): 9 s on 4 vCPUs (Intel Xeon).", "r²SCAN single point, 2 runs (12 atoms): 16 s (256 k-points) and 18 s (72 k-points, spin-polarised) on 4 vCPUs (Intel Xeon).", "r²SCAN relaxation (12 atoms, 72 k-points, 8 steps): 6 s on 16 vCPUs (Intel Xeon).", "r²SCAN single point with band energies (12 atoms, 72 k-points, bands at 104 k-points): 8 s on 16 vCPUs (Intel Xeon).", "r²SCAN single point with band energies (12 atoms, 72 k-points, bands at 5 k-points): 8 s on 4 vCPUs (Intel Xeon).", "Together these used 7.1 vCPU-minutes."]}}